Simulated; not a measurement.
{"formula": "BaFeF6", "space_group": "I4/mmm", "property": "orbital make-up of the electronic states", "method": {"name": "r²SCAN+U (U = 2.5 eV on Fe), with Löwdin's projections of the states", "program": "our DFT code", "known_error": "In our tests on eleven compounds of Cr to Ni, VASP's U, which acts on other orbitals than our DFT code's, gave the d states 1 to 9 points more of the valence edge, in one made the lowest empty state another band's, and moved the d states' centre up by up to 0.4 eV and the anion's p down by up to 0.6 in the five where those were compared, while another choice of orbitals often changes a share by 10 to 60% of itself."}, "notes": ["Our DFT code projects the states on free atoms' orbitals, made orthogonal by Löwdin's method, and our own script averages over energy, so counts and shares are approximate.", "A shell's centre is the mean energy of the middle 80% of its filled states, over all its element's atoms, and its marks are the means around their 10% and 90% points. Its count includes its share of the bonds, so a formally empty shell has one too.", "What a shell has below the lowest energy that is counted, as in the 2s bands of N, O and F, is left out, so its count can be short.", "Energies are from the valence-band top, and states are counted down to −12 eV, or −17 for Ba 5p. A shell may have gaps between its marks, so its centre is a mean and needn't be a level. Weight in a distant band can pull a mark far out, and the centre too.", "The U lowers the filled states of the shell that it acts on and raises the empty ones, so these figures depend on its size.", "The shares of the highest filled and the lowest empty state are means over any states that are degenerate with them. Those within 0.3 eV can differ, since a flatter band nearby can outweigh that state.", "The rest of the states lies in shells that aren't named, such as most elements' outer s, or in no orbital, as between the atoms. Most metals' empty p shells aren't projected on, so their neighbours' counts and shares take in part of that weight.", "The empty d shell of Ba is projected on for the shares, and not for the counts.", "The d shell of Ba is wide enough to take in part of the neighbours' states, so its weight in the filled states can be too high.", "These states are calculated without spin–orbit coupling, which would split Ba 5p.", "The remaining notes are on the crystal's structure and ground state.", "In our tests on five chlorides and bromides, the gap in r²SCAN with a U was up to 1.5 eV too narrow. We have tested no fluoride, whose gap may be several eV too narrow.", "r²SCAN+U can choose the wrong magnetic order, or give one to a crystal that really has none.", "With a U, an order of the d orbitals can distort a crystal far more than it really does."], "caution": "The crystal's structure or ground state is in some doubt; see the notes after the results.", "structure": {"cell": {"a": 6.256, "c": 8.836}, "sites": [["Ba", "2a", 0, 0, 0], ["Fe", "2b", 0, 0, 0.5], ["F", "4e", 0, 0, 0.3002], ["F", "8h", 0.288, 0.288, 0]], "relaxed_in": "r²SCAN+U (U = 2.5 eV on Fe)", "starting_structure": "a calculated one from the Alexandria database"}, "values": {"filled_shells": {"Ba 5p": {"electrons_per_atom": 5.9, "centre_eV": -9.78, "lower_mark_eV": -9.9, "upper_mark_eV": -8.0}, "Fe 3d": {"electrons_per_atom": 5.4, "centre_eV": -6.0, "lower_mark_eV": -7.1, "upper_mark_eV": -2.3}, "F 2p": {"electrons_per_atom": 5.7, "centre_eV": -2.63, "lower_mark_eV": -4.9, "upper_mark_eV": -1.5}}, "shares_within_0.3_eV_of_the_valence_band_top_percent": {"F 2p": 69, "Fe 3d": 26, "Ba 5d": 1, "the rest": 4}, "shares_within_0.3_eV_of_the_conduction_band_bottom_percent": {"F 2p": 54, "Fe 3d": 40, "Ba 5d": 1, "the rest": 4}, "shares_of_the_highest_filled_state_percent": {"F 2p": 71, "Fe 3d": 24, "the rest": 5}, "shares_of_the_lowest_empty_state_percent": {"F 2p": 50, "Fe 3d": 42, "Ba 5d": 4, "the rest": 4}, "other_spins_edge_below_the_valence_band_top_eV": 1.11, "other_spins_edge_above_the_conduction_band_bottom_eV": 2.01, "top_and_bottom_have_opposite_spins": false}, "ground_state": {"method": "r²SCAN+U", "program": "our DFT code", "energy_above_hull_meV_per_atom": 95, "magnetic_order": "ferromagnetic", "kind_of_order_is_decided_in_this_method": false}, "notes_on_the_results": {"notes": ["The highest energy at which Ba 5p holds most of the states is −9.65 eV, and the next band begins 2.50 eV above that.", "The remaining notes are on the crystal's structure and ground state.", "The crystal's relaxation began in space group Fm-3m with 8 atoms in the primitive cell, and didn't keep that symmetry.", "The crystal lies 95 meV per atom above another structure of this formula, one built by analogy with a form of BaNiF₆, in space group C2/m.", "The magnetic order is undecided, since the lowest states are too close to rank with confidence.", "The electrons with a U may settle in several states, and this is the lowest that a search found in this cell."]}, "run_times": {"this_property": ["Our DFT code, r²SCAN+U single point with density of states, 2 runs (8 atoms, 7×7×7 k-mesh, 13×13×13 k-mesh for the density of states, spin-polarised): 11 to 18 s each on 16 vCPUs (AMD EPYC).", "Of these, the runs added for the analysis of the shells (methods run: r²SCAN+U) used 4.8 vCPU-minutes.", "Of these, the runs added for the analysis of the band edges (methods run: r²SCAN+U) used 2.9 vCPU-minutes.", "A calculation may also rest on runs that weren't added for it."]}}